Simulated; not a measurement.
{"formula": "PdP2O6", "space_group": "C2/c", "property": "electric field gradients and quadrupole couplings", "method": {"name": "r²SCAN", "program": "dft", "known_error": "In our tests on 74 crystals, 83 quadrupole couplings of various elements lay typically 10% from the measured ones, and within 25% four times in five, though small ones can be far off."}, "notes": ["The gradients are for atoms at rest. Vzz is the tensor's principal value of largest size. A coupling is the size of eQVzz/h, for the isotope's tabulated quadrupole moment Q (Stone, IAEA, INDC(NDS)-0833, 2021). A site's number counts its element's sites in the structure's order.", "The remaining notes are on the crystal's structure and ground state.", "In our tests on compounds of Rh, Ir, Pd, Pt or Au with oxygen or a halogen, the gap in r²SCAN was typically 30 to 50% narrower than HSE06's, which may itself be too wide."], "structure": {"cell": {"a": 8.902, "b": 12.071, "c": 4.596, "beta": 96.81}, "sites": [["Pd", "4e", 0, 0.2265, 0.25], ["P", "8f", 0.2315, 0.4235, 0.4433], ["O", "8f", 0.1053, 0.107, 0.4964], ["O", "8f", 0.1127, 0.3419, 0.5023], ["O", "8f", 0.1995, 0.4648, 0.1139]], "relaxed_in": "r²SCAN", "starting_structure": "a calculated one from the Alexandria database"}, "values": {"sites": {"Pd": {"Vzz_1e21_V_per_m2": null}, "P": {"Vzz_1e21_V_per_m2": -6.44, "asymmetry": 0.72}, "O1": {"Vzz_1e21_V_per_m2": 10.5, "asymmetry": 0.48, "Vzz_axis": "at 20° to its shortest bond (to P)", "isotope": "17O", "quadrupole_coupling_size_MHz": 6.53, "highest_NQR_line_MHz": 1.88}, "O2": {"Vzz_1e21_V_per_m2": 10.8, "asymmetry": 0.59, "Vzz_axis": "at 20° to its shortest bond (to P)", "isotope": "17O", "quadrupole_coupling_size_MHz": 6.67, "highest_NQR_line_MHz": 1.89}, "O3": {"Vzz_1e21_V_per_m2": 14.0, "asymmetry": 0.43, "Vzz_axis": "at 23° to its shortest bond (to P)", "isotope": "17O", "quadrupole_coupling_size_MHz": 8.69, "highest_NQR_line_MHz": 2.52}}}, "ground_state": {"method": "r²SCAN", "program": "dft", "energy_above_hull_meV_per_atom": 29, "magnetic_order": "none"}, "notes_on_the_results": {"notes": ["In 10²¹ V/m², Vzz comes out as −24.9 (asymmetry 0.00) at Pd. That isn't given as a value, since it's what is left of large parts that cancel, on which our codes have disagreed.", "By Löwdin's projections, O1's p orbital along the axis of Vzz holds 1.52 electrons, and the two across it 1.76 each on average; O2's p orbital along the axis of Vzz holds 1.52 electrons, and the two across it 1.77 each on average; O3's p orbital along the axis of Vzz holds 1.47 electrons, and the two across it 1.81 each on average. These counts move charge from anions to cations, so they compare only between sites with like neighbours, and to about 0.03 electron. In our tests such counts followed large changes of a gradient, but not always those of about 10%.", "The remaining notes are on the crystal's structure and ground state.", "The crystal lies 29 meV per atom above another structure of this formula, a measured one (COD 1530535) in space group Pmna."]}, "run_times": {"this_property": ["r²SCAN single point with electric field gradients (18 atoms, 144 k-points): 8 s on 16 vCPUs (AMD EPYC).", "r²SCAN single point (18 atoms, 144 k-points): 8 s on 16 vCPUs (AMD EPYC).", "Together these used 4.3 vCPU-minutes."]}}